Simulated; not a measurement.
{"formula": "Fe5Pt", "space_group": "Cmmm", "property": "plasma frequency and Fermi velocity", "method": {"name": "r²SCAN", "program": "The DFT code and BoltzTraP2 26.3.1", "known_error": "In our tests on 28 metals, its plasma frequencies missed the measured ones by 13% in the median and were mostly too high, most of all in the magnets Fe and FeSn, at 1.7 and 2.6 times the measured."}, "notes": ["BoltzTraP2 interpolated the bands from 491 irreducible k-points. The sums over the Fermi surface are at 300 K, without spin–orbit coupling. The plasma frequency is Drude's, unscreened. All electrons are taken to have one mean free path λ, which isn't calculated. Correlations that make electrons heavier are left out.", "These are the figures of the magnetic order that is given, and can change much with that order.", "The remaining notes are on the crystal's structure and ground state.", "r²SCAN puts the magnetic metals Cr, Fe and Co too low in energy beside many of their compounds, so one that has been made can seem unstable, most of all where that element is among its competing phases.", "r²SCAN can give a metal moments that are too large, or that the real one lacks, and can choose the wrong order."], "caution": "The crystal's structure or ground state is in some doubt; see the notes after the results.", "structure": {"cell": {"a": 2.899, "b": 12.449, "c": 4.186}, "sites": [["Fe", "2a", 0, 0, 0], ["Fe", "4i", 0, 0.3319, 0], ["Fe", "4j", 0, 0.1719, 0.5], ["Pt", "2c", 0.5, 0, 0.5]], "relaxed_in": "r²SCAN", "starting_structure": "a calculated one from the Alexandria database"}, "values": {"plasma_frequency_eV": 6.03, "rms_fermi_velocity_1e5_m_per_s": 6.18, "resistivity_times_mean_free_path_1e-16_ohm_m2": 10.8, "lowest_plasma_frequency_eV": 5.92, "highest_plasma_frequency_eV": 6.15, "resistivity_times_mean_free_path_along_best_axis_1e-16_ohm_m2": 10.5, "resistivity_times_mean_free_path_along_worst_axis_1e-16_ohm_m2": 11.4, "spin_polarisation_of_current_percent": 68}, "ground_state": {"method": "r²SCAN", "program": "dft", "energy_above_hull_meV_per_atom": 27, "magnetic_order": "ferromagnetic"}, "notes_on_the_results": {"notes": ["The plasma frequency is 6.15 eV along b, 6.01 along c and 5.92 along a, with a root mean square of 6.03.", "The resistivity times λ is 10.5 × 10⁻¹⁶ Ω m² along b, 10.5 along a and 11.4 along c, with a harmonic mean of 10.8.", "The mean plasma frequency is 5.53 eV for the majority spin and 2.39 eV for the minority spin, which add in squares. In these sums the two spins have 0.14 and 0.32 states per eV and atom, with root-mean-square velocities of 10.4 and 2.92 × 10⁵ m/s. With one relaxation time, the current's spin polarisation is 68%, in favour of the majority spin.", "The remaining notes are on the crystal's structure and ground state.", "The crystal lies 27 meV per atom above another structure of this formula, one from Alexandria in space group Cmmm too but with its atoms arranged differently."]}, "run_times": {"this_property": ["r²SCAN single point with band energies, 3 runs (6 atoms, 1,120 k-points, spin-polarised): from 17 s (bands at 170 k-points) to 25 s (bands at 320 k-points) on 16 vCPUs (AMD EPYC), summing to 62 s.", "BoltzTraP2, band interpolation and Boltzmann transport, 2 runs (6 atoms): 22 s (14 bands, 491 irreducible k-points) and 23 s (13 bands, 170 irreducible k-points) on 4 vCPUs (AMD EPYC).", "Together these used 20 vCPU-minutes."]}}